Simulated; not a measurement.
{"formula": "In2SnO5", "space_group": "Cmcm", "property": "point defect", "of": {"defect": "F on O's site", "site": ["O", "8f", 0, 0.0503, 0.1158]}, "method": {"name": "HSE06 supercell at one k-point, with the atoms held where r²SCAN left them after a search in PBEsol, and corrected for its size", "program": "VASP 6.6.1, with our DFT code for the band gap and the permittivities, and pydefect 0.10.1 for the correction"}, "notes": ["Only the nearest neighbours are listed, so longer bonds may be left out.", "The remaining notes are on the crystal's structure and ground state.", "The gap of an oxide of Zn, Cd, In or tetravalent Sn in r²SCAN is often half the real one."], "caution": "Some of these results are doubtful; see the notes after them.", "structure": {"cell": {"a": 4.019, "b": 10.726, "c": 10.5}, "sites": [["Sn", "4c", 0, 0.182, 0.25], ["In", "8f", 0, 0.1379, 0.5668], ["O", "4c", 0, 0.7451, 0.25], ["O", "8f", 0, 0.0503, 0.1158], ["O", "8f", 0, 0.2995, 0.0866]], "relaxed_in": "r²SCAN", "starting_structure": "a guess, made by putting other elements into a known structure and scaling its cell"}, "values": {"host_band_gap_eV": 2.92, "stable_charges": [1, 0], "transition_levels": [{"charges": "+1/0", "above_valence_band_eV": 2.89, "below_conduction_band_eV": 0.03, "kind": "shallow donor"}]}, "ground_state": {"method": "r²SCAN", "program": "our DFT code", "energy_above_hull_meV_per_atom": 58, "magnetic_order": "none"}, "notes_on_the_results": {"notes": ["Charges from +1 to −1 were calculated, in a supercell of 80 atoms whose images lie 10.5 Å apart. There, at one mean-value k-point, away from Γ, VASP relaxed 13 defect structures with PBEsol, and then, with r²SCAN, the best at each charge that the defect held. A relaxation stops, often at its first step in the second functional, once it is predicted to gain under 4 meV more in the first or 8 meV in the second, and that gain is counted. One that runs out of steps may have up to 50 meV left. The size correction (after Kumagai and Oba) uses a static permittivity of 8.4 to 12.8 by axis. Of three sites it is on the one that is lowest at a charge of +1, by 0.29 and 0.42 eV in PBEsol. Its other charges were started only there, and on another site its levels may differ.", "VASP then ran HSE06 on two of the defect's structures and on the perfect cell, with the atoms held. Those are the states that were stable in r²SCAN or might become so, and the hybrid hasn't tested any other charge. The valence-band top is the perfect cell's highest level, moved by r²SCAN's step from its k-point to the true top, and the gap of 2.9 eV is HSE06's by our DFT code. These values leave out spin–orbit coupling, which hardly changes the ground state's gap.", "As the Fermi level rises through the gap, the defect's charge goes from +1 to 0. (+1/0) is shallow: no deeper state of its electron was found, and a hydrogen-like model with a calculated band mass of 0.24 free-electron masses binds it by roughly 0.031 eV. No negative state was found to be stable in the gap.", "Counting from the valence-band top, the study from r²SCAN's energies, in the same gap, has (+1/0) shallow, about 0.031 eV from the conduction-band bottom by a hydrogen-like model.", "At a charge of +1, it has 1 Sn at 2.14 Å and 2 In at 2.20 to 2.33 Å, where O had 1 Sn at 1.99 Å and 2 In at 2.08 to 2.14 Å.", "In HSE06 some of the charge is in a band at a charge of 0, so that state is left out.", "At a charge of −1 the extra electrons spread widely from each of the search's usual starting structures that settled in PBEsol, whose conduction band lies too low. So four distorted starting structures were relaxed again at a k-point where that band lies 1.27 eV higher. The lowest structure that kept those electrons localised was relaxed in r²SCAN at the usual k-point, but gave no such state there. A DX centre isn't ruled out.", "These further numbers aren't settled. A state at a charge of 0 isn't counted, since some of the charge is in a band. If it is counted, then by HSE06's own states, at +1 and 0, (+1/0) lies 0.52 eV inside the conduction band. The energy of so spread an electron depends on the cell. At its one k-point, the perfect crystal's lowest empty level lies 0.85 eV above the conduction-band bottom, and the electron gains up to 0.12 eV by exchange with itself.", "A shallow level's depth isn't the hybrid's own, since the model takes its mass and permittivity from the study in r²SCAN. HSE06 often makes so wide a gap too narrow, by a few tenths of an eV or, in the widest, by over 2 eV, so levels may lie further from one edge or both than is given, and one just inside the true gap may be missed."], "on_the_method": {"known_error": "Twenty donors' levels were 0.13 eV from measured ones on average, but the eight deeper than 0.1 eV were 0.3 off and the worst 1.2."}}, "run_times": {"this_property": ["Our DFT code, r²SCAN single point (16 atoms, 48 k-points): 8 s on 4 vCPUs (AMD EPYC).", "Our DFT code, HSE06 single point with band energies (16 atoms, 81 k-points, bands at 3 k-points): 2.0 min on 16 vCPUs (AMD EPYC).", "Our DFT code, r²SCAN single point with band energies (16 atoms, 96 k-points, bands at 4 k-points): 9 s on 4 vCPUs (AMD EPYC).", "Our DFT code, r²SCAN DFPT Γ-point phonons, permittivity and Born charges with their ground state (16 atoms, 80 k-points, further k-points of its own for the field's response): 72 s on 16 vCPUs (AMD EPYC).", "pydefect, finite-size charge corrections, 15 runs: 2 to 3 s each on 4 vCPUs (AMD EPYC), summing to 39 s.", "Its runs, timed or not, include those on the perfect crystal, and the semilocal search for the defect's structures."]}}